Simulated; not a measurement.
{"formula": "PdAu5Zn6", "space_group": "Immm", "property": "relaxed structure and formation energy", "method": {"name": "r²SCAN", "program": "dft", "known_error": "On alloys and other crystals with few anions or none in our tests, it missed measured formation enthalpies by 0.05 eV per atom and volumes by 1.5% on average. Its competing phases and elements may have used any of our builds. Put on one zero, their energies agreed within 0.13 meV per atom in nine of ten, but about one magnetic run in fifty ended in another state."}, "notes": ["A learned potential took the relaxation's first steps, and DFT finished it. No distortion of lower symmetry was looked for, except any that an order of spins or orbitals brings, so the crystal may be unstable against one.", "The values with spin–orbit coupling rest on a further run, with no atom moved. All the others leave it out.", "The hull is built from a list of measured and predicted phases of these elements, in the same method. Most of those were relaxed by a learned potential and then loosely by DFT, which in a few left the potential's cell as it was.", "In our tests the cohesive energies of 22 transition metals missed by 0.4 eV per atom on average, and a compound carries its elements' errors in proportion.", "The states at the Fermi level are averaged over about 0.1 eV.", "A label such as Au1 counts that element's sites, in the structure's order.", "The formation energy is relative to fcc Pd (ferromagnetic in r²SCAN, unlike the real metal; the moments lower that metal by about 10 meV per Pd atom), fcc Au and hcp Zn.", "Our list of phases has no other structure of this formula, so none was compared."], "structure": {"cell": {"a": 4.429, "b": 6.229, "c": 13.331}, "sites": [["Pd", "2a", 0, 0, 0], ["Au", "2d", 0.5, 0, 0.5], ["Au", "4i", 0, 0, 0.3315], ["Au", "4j", 0.5, 0, 0.1663], ["Zn", "4h", 0, 0.2569, 0.5], ["Zn", "8l", 0, 0.2466, 0.1629]], "relaxed_in": "r²SCAN", "before_relaxation": {"source": "a calculated one from the Alexandria database", "space_group": "Immm", "cell": {"a": 4.553, "b": 6.163, "c": 13.617}, "sites": [["Pd", "2a", 0, 0, 0], ["Au", "2d", 0.5, 0, 0.5], ["Au", "4i", 0, 0, 0.3325], ["Au", "4j", 0.5, 0, 0.168], ["Zn", "4h", 0, 0.2586, 0.5], ["Zn", "8l", 0, 0.2459, 0.1628]]}}, "values": {"formation_energy_eV_per_atom": -0.285, "energy_above_hull_meV_per_atom": 8, "cohesive_energy_eV_per_atom": 2.79, "band_gap_eV": 0.0, "states_at_fermi_level_per_eV_per_atom": 0.24, "unenhanced_sommerfeld_coefficient_mJ_per_K2_per_mol_of_atoms": 0.58, "density_g_per_cm3": 13.4, "volume_Å3_per_atom": 15.32, "magnetic_order": "none", "formation_energy_with_spin_orbit_eV_per_atom": -0.291, "band_gap_with_spin_orbit_eV": 0.0, "states_at_fermi_level_with_spin_orbit_per_eV_per_atom": 0.25, "dimensions_of_bonding": 3, "is_polar": false, "nearest_neighbours_Å": {"Pd–Zn": 2.66, "Au–Zn": 2.68}, "neighbours": {"Pd": "8 Zn (4 at 2.66 and 4 at 2.68 Å) and 6 Au (2 at 3.11 and 4 at 3.13 Å)", "Au1": "8 Zn (4 at 2.68 and 4 at 2.73 Å), 2 Pd at 3.11 Å and 4 Au at 3.15 Å", "Au2": "8 Zn (6 at 2.72 and 2 at 2.76 Å) and 6 Au (2 at 3.11, 2 at 3.12 and 2 at 3.15 Å)", "Au3": "8 Zn (2 at 2.69, 4 at 2.70 and 2 at 2.77 Å), 4 Au (2 at 3.11 and 2 at 3.12 Å) and 2 Pd at 3.13 Å", "Zn1": "2 Pd at 2.68 Å, 6 Au (2 at 2.69, 2 at 2.73 and 2 at 2.76 Å) and 6 Zn (1 at 3.03, 4 at 3.10 and 1 at 3.20 Å)", "Zn2": "1 Pd at 2.66 Å, 7 Au at 2.68 to 2.77 Å and 6 Zn at 3.07 to 3.21 Å"}, "lowest_mixture_of_other_formulas": [{"formula": "AuZn", "space_group": "P2_13", "share_of_atoms": 0.833, "formation_energy_eV_per_atom": -0.232, "structure_is_by_analogy": true}, {"formula": "PdZn", "space_group": "P4/mmm", "share_of_atoms": 0.167, "formation_energy_eV_per_atom": -0.596, "structure_is_from": "the Materials Project"}], "energy_above_that_mixture_meV_per_atom": 8}, "notes_on_the_results": {"notes": ["The AuZn in the mixture lies 10 meV per atom below a measured form, which is in space group Pm-3m (COD 1510322).", "The relaxed crystal is itself among the listed phases, one from Alexandria.", "No lower state came from starting with parallel spins."]}, "run_times": {"relaxation_and_ground_state": ["The learned potential PET-MAD, first guess at the structure, which DFT may not use (12 atoms): 12 s on 4 vCPUs (Intel Xeon).", "r²SCAN single point, 5 runs (12 atoms): from 13 s (48 k-points, spin-polarised) to 35 s (480 k-points) on 4 vCPUs (AMD EPYC), summing to 1.9 min.", "r²SCAN relaxation, 2 runs (12 atoms): 14 s (192 k-points, 6 steps) and 25 s (480 k-points, 7 steps) on 16 vCPUs (AMD EPYC).", "r²SCAN single point with band energies (12 atoms, 243 k-points, bands at 220 k-points): 15 s on 16 vCPUs (AMD EPYC).", "r²SCAN single point with density of states (12 atoms, 135 k-points, 1,080-point k-mesh for the density of states): 12 s on 16 vCPUs (AMD EPYC).", "r²SCAN+SOC single point with density of states (12 atoms, 135 k-points, 1,080-point k-mesh for the density of states): 44 s on 16 vCPUs (AMD EPYC).", "Together these used 38 vCPU-minutes."]}}